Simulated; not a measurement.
{"formula": "Li2BiIO6", "space_group": "R-3", "property": "refractive index and optical absorption", "method": {"name": "r²SCAN by independent particles, moved to HSE06's gap, without excitons, local fields, phonons or spin–orbit coupling", "program": "dft", "known_error": "In our tests on 54 crystals with direct gaps over 1.2 eV, it missed the refractive index measured below the gap by 3% on average, while Abbe numbers were about a quarter too high, and absorption near the edge was often only half the measured."}, "notes": ["If p, d or f levels of Bi and I form a band edge, spin–orbit coupling mixes them, which can shrink the spread between polarisations.", "The onsets share the error of HSE06's gap. In our tests on 56 compounds of Tl, Pb or Bi, HSE06 without spin–orbit coupling missed the measured gap by 0.5 eV on average, and was usually too wide.", "Coordinates of k are in the reciprocal axes of the conventional cell.", "The remaining notes are on the crystal's structure and ground state.", "With spin–orbit coupling a gap in r²SCAN is usually too narrow, so it needn't be nearer the real one than the gap without."], "caution": "Some of these results are doubtful; see the notes after them.", "values": {"refractive_index_at_long_wavelengths": 2.07, "electronic_permittivity": 4.27, "refractive_index_at_589_nm": 2.14, "refractive_index_at_589_nm_by_polarisation": {"across c": 2.1, "along c": 2.23}, "birefringence_at_long_wavelengths": 0.11, "birefringence_at_589_nm": 0.133, "abbe_number": 18, "onset_of_direct_absorption_at_1_per_μm_eV": 3.62, "onset_above_band_gap_eV": 0.39, "onset_of_direct_absorption_at_10_per_μm_eV": 3.88, "direct_absorption_at_589_nm_per_μm": 0, "efficiency_of_an_ideal_solar_cell_0.5_μm_thick_by_direct_absorption_percent": 0.7}, "structure": {"cell": {"a": 5.187, "c": 15.623}, "sites": [["Li", "6c", 0, 0, 0.1965], ["Bi", "3a", 0, 0, 0], ["I", "3b", 0, 0, 0.5], ["O", "18f", 0.0105, 0.3056, 0.5679]], "relaxed_in": "r²SCAN", "starting_structure": "a calculated one from the Alexandria database"}, "ground_state": {"method": "r²SCAN", "program": "dft", "energy_above_hull_meV_per_atom": 13, "magnetic_order": "none"}, "notes_on_the_results": {"notes": ["Every transition is moved up by 0.81 eV, which makes the least direct gap 3.61 eV, as in HSE06. The band gap in HSE06 is 3.23 eV, and without phonons nothing is absorbed between the two.", "The transition across r²SCAN's least direct gap, at the zone-boundary point k = (0, 0, 1.5), is allowed: its Kane energy 2|p|²/m is 1.96 eV, as a mean over polarisations (0.00 across c and 5.9 along c).", "Some polarisation reaches 1 per μm at 3.61 eV, and at 3.85 eV all of them do, a spread of 0.24 eV. By axis, it is first reached at 3.85 eV across c and 3.61 eV along c.", "Up to 11 eV, the mean ε₂, smoothed by 0.1 eV, has peaks of 4.1 at 4.0 eV, 4.8 at 6.0 eV, 5.1 at 7.8 eV and 3.8 at 9.8 eV.", "Spin–orbit coupling, which is left out, narrows the least direct gap by 0.21 eV, and may move the onsets by as much.", "The remaining notes are on the crystal's structure and ground state.", "Without spin–orbit coupling, a wide gap in r²SCAN of an oxide of Bi is typically within about 10% of the measured edge of absorption."]}, "run_times": {"this_property": ["HSE06 single point with band energies (10 atoms, 81 k-points, bands at 4 k-points): 14 s on 16 vCPUs (Intel Xeon).", "r²SCAN single point with independent-particle optics (10 atoms, 196 k-points, 65 bands, k·p interpolation between the k-points): 37 s on 4 vCPUs (Intel Xeon).", "r²SCAN single point with independent-particle optics (10 atoms, 196 k-points, 1 k-point for the optics, 16 empty bands): 13 s on 4 vCPUs (Intel Xeon).", "Together these used 7.1 vCPU-minutes."]}}